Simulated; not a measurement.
{"formula": "Sr2SnSe3F2", "space_group": "Pnma", "property": "orbital make-up of the electronic states", "method": {"name": "r²SCAN, with Löwdin's projections of the states", "program": "our DFT code", "known_error": "In our tests on 61 crystals, our DFT code and VASP agreed within 0.05 eV on a centre and 1 point on a share nine times in ten, but another choice of orbitals often changes a share by 10 to 60% of itself, and typically moves a centre by 0.1 eV, or by 0.3 for an early metal's d and 0.7 for a metal's p."}, "notes": ["Our DFT code projects the states on free atoms' orbitals, made orthogonal by Löwdin's method, and our own script averages over energy, so counts and shares are approximate.", "A shell's centre is the mean energy of the middle 80% of its filled states, over all its element's atoms, and its marks are the means around their 10% and 90% points. Its count includes its share of the bonds, so a formally empty shell has one too.", "Energies are from the valence-band top, and states are counted down to −12 eV, or −17 for Sn 5s. A shell may have gaps between its marks, so its centre is a mean and needn't be a level. Weight in a distant band can pull a mark far out, and the centre too.", "The shares of the highest filled and the lowest empty state are means over any states that are degenerate with them. Those within 0.3 eV can differ, since a flatter band nearby can outweigh that state.", "The rest of the states lies in shells that aren't named, such as most elements' outer s, or in no orbital, as between the atoms. Most metals' empty p shells aren't projected on, so their neighbours' counts and shares take in part of that weight.", "The empty d shell of Sr is projected on for the shares, and not for the counts.", "The d shell of Sr is wide enough to take in part of the neighbours' states, so its weight in the filled states can be too high.", "These states are calculated without spin–orbit coupling, which would split Se 4p and Sn 5p.", "The remaining notes are on the crystal's structure and ground state.", "The gap in r²SCAN is typically 20 to 30% too narrow, by our tests.", "With spin–orbit coupling a gap in r²SCAN is usually too narrow, so it needn't be nearer the real one than the gap without."], "caution": "Some of these results are doubtful; see the notes after them.", "structure": {"cell": {"a": 6.154, "b": 19.469, "c": 6.141}, "sites": [["Sr", "8d", 0.2458, 0.0688, 0.0042], ["Sn", "4c", 0.3517, 0.25, 0.4205], ["Se", "4c", 0.263, 0.25, 0.009], ["Se", "8d", 0.2418, 0.1301, 0.5122], ["F", "8d", 0.0013, 0.0007, 0.7465]], "relaxed_in": "r²SCAN", "starting_structure": "a measured one from the Crystallography Open Database"}, "values": {"filled_shells": {"Sn 5s": {"electrons_per_atom": 1.2, "centre_eV": -7.74, "lower_mark_eV": -13.1, "upper_mark_eV": -5.4}, "Sn 5p": {"electrons_per_atom": 1.8, "centre_eV": -4.07, "lower_mark_eV": -11.8, "upper_mark_eV": -1.8}, "Se 4p": {"electrons_per_atom": 4.8, "centre_eV": -1.5, "lower_mark_eV": -4.2, "upper_mark_eV": -0.3}, "F 2p": {"electrons_per_atom": 5.8, "centre_eV": -4.32, "lower_mark_eV": -4.8, "upper_mark_eV": -3.8}}, "shares_within_0.3_eV_of_the_valence_band_top_percent": {"Se 4p": 91, "Sr 4d": 6, "F 2p": 1, "the rest": 2}, "shares_within_0.3_eV_of_the_conduction_band_bottom_percent": {"Se 4p": 48, "Sn 5s": 28, "Sr 4d": 6, "Sn 5p": 4, "F 2p": 2, "the rest": 12}, "shares_of_the_highest_filled_state_percent": {"Se 4p": 95, "Sr 4d": 3, "F 2p": 1, "the rest": 1}, "shares_of_the_lowest_empty_state_percent": {"Se 4p": 47, "Sn 5s": 27, "Sn 5p": 2, "Sr 4d": 1, "the rest": 23}}, "ground_state": {"method": "r²SCAN", "program": "our DFT code", "energy_above_hull_meV_per_atom": 0, "magnetic_order": "none"}, "notes_on_the_results": {"notes": ["What a shell has below the lowest energy that is counted, as in the 2s bands of N, O and F, is left out, so its count can be short. That limit may run through a band here, so the marks and centres of Sn 5p may depend on it.", "The remaining notes are on the crystal's structure and ground state.", "The ground state's band edges weren't searched for again with spin–orbit coupling, so its gap with that may be too wide."]}, "run_times": {"this_property": ["Our DFT code, r²SCAN single point with density of states, 2 runs (32 atoms, 48 k-points, 243-point k-mesh for the density of states): 76 to 97 s each on 16 vCPUs (AMD EPYC).", "Of these, the runs added for the analysis of the shells (methods run: r²SCAN) used 20 vCPU-minutes.", "Of these, the runs added for the analysis of the band edges (methods run: r²SCAN) used 26 vCPU-minutes.", "A calculation may also rest on runs that weren't added for it."]}}